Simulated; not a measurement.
{"formula": "CaMgAl", "space_group": "Pmmn", "property": "plasma frequency and Fermi velocity", "method": {"name": "r²SCAN", "program": "The DFT code and BoltzTraP2 26.3.1", "known_error": "In our tests on 28 metals, its plasma frequencies missed the measured ones by 13% in the median and were mostly too high, most of all in the magnets Fe and FeSn, at 1.7 and 2.6 times the measured."}, "notes": ["BoltzTraP2 interpolated the bands from 1452 irreducible k-points. The sums over the Fermi surface are at 300 K, without spin–orbit coupling. The plasma frequency is Drude's, unscreened. All electrons are taken to have one mean free path λ, which isn't calculated. Correlations that make electrons heavier are left out."], "values": {"plasma_frequency_eV": 4.12, "rms_fermi_velocity_1e5_m_per_s": 6.43, "resistivity_times_mean_free_path_1e-16_ohm_m2": 20.5, "lowest_plasma_frequency_eV": 1.57, "highest_plasma_frequency_eV": 5.7, "resistivity_times_mean_free_path_along_best_axis_1e-16_ohm_m2": 12.4, "resistivity_times_mean_free_path_along_worst_axis_1e-16_ohm_m2": 84.0}, "structure": {"origin_choice": 2, "cell": {"a": 4.184, "b": 4.599, "c": 8.15}, "sites": [["Ca", "2a", 0.25, 0.25, 0.1513], ["Mg", "2b", 0.25, 0.75, 0.5086], ["Al", "2a", 0.25, 0.25, 0.7393]], "relaxed_in": "r²SCAN", "starting_structure": "a calculated one from the Alexandria database"}, "ground_state": {"method": "r²SCAN", "program": "dft", "energy_above_hull_meV_per_atom": 70, "magnetic_order": "none"}, "notes_on_the_results": {"notes": ["The plasma frequency is 5.70 eV along a, 3.98 along b and 1.57 along c, with a root mean square of 4.12. On their own k-mesh, these sums have 0.41 states per eV and atom at the Fermi level.", "The resistivity times λ is 12.4 × 10⁻¹⁶ Ω m² along a, 18.6 along b and 84.0 along c, with a harmonic mean of 20.5.", "The remaining notes are on the crystal's structure and ground state.", "Another structure of this formula, one from Alexandria in space group Imma, lies 35 meV per atom below the crystal."]}, "run_times": {"this_property": ["r²SCAN single point with band energies (6 atoms, 280 k-points, bands at 92 k-points): 9 s on 4 vCPUs (Intel Xeon).", "r²SCAN single point with band energies, 6 runs (6 atoms, 280 k-points): from 4 s (bands at 230 k-points) to 22 s (bands at 320 k-points) on 16 vCPUs (Intel Xeon), summing to 73 s.", "BoltzTraP2, band interpolation and Boltzmann transport, 4 runs (6 atoms): from 5 s (4 bands, 92 irreducible k-points) to 13 s (6 bands, 1,452 irreducible k-points) on 4 vCPUs (AMD EPYC), summing to 34 s.", "Together these used 22 vCPU-minutes."]}}